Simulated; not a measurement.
{"formula": "MnPa6Cl15", "space_group": "Fmm2", "property": "refractive index and optical absorption", "method": {"name": "r²SCAN+U+rVV10 by independent particles, moved to HSE06's gap, without excitons, local fields, phonons or spin–orbit coupling", "program": "dft", "known_error": "We have no test on magnets, and in our tests on 54 other crystals with direct gaps over 1.2 eV, it missed the refractive index measured below the gap by 3% on average."}, "notes": ["Spin–orbit coupling, which is left out, splits a partly filled f shell, and may change the gap and this spectrum markedly.", "HSE06 can hold up moments and open a false gap in a compound that is really a metal, as many with one d electron or a mixed valence are.", "The onsets share the error of HSE06's gap. We have no test on such magnets, and in our tests on four magnetic dioxides of actinides HSE06 missed the measured gap by 0.3 eV on average.", "The remaining notes are on the crystal's structure and ground state.", "Few compounds of Pa have been made, so a missing competing phase is likelier than usual.", "A partly filled 5f shell has several states in r²SCAN, and a calculation can end in one that is up to 0.1 eV per atom above the lowest, with another gap and another ranking of the magnetic orders. An order of the 5f electrons can distort a crystal far more here than it really does: in our tests it strained a cubic one by 3.5%.", "r²SCAN puts the filled 5f levels of protactinium too high and the empty ones too low, so the real gap may be much wider than r²SCAN's, as it was by 1.5 to 2 eV in our tests of three dioxides.", "r²SCAN+U+rVV10 can choose the wrong magnetic order, or give one to a crystal that really has none."], "caution": "Some of these results are doubtful; see the notes after them.", "structure": {"cell": {"a": 10.257, "b": 15.837, "c": 15.821}, "sites": [["Mn", "4a", 0, 0, 0], ["Pa", "8c", 0, 0.1258, 0.1244], ["Pa", "8c", 0, 0.1256, 0.8731], ["Pa", "8d", 0.23, 0, 0.9982], ["Cl", "4a", 0, 0, 0.2447], ["Cl", "4a", 0, 0, 0.4973], ["Cl", "4a", 0, 0, 0.7526], ["Cl", "8c", 0, 0.2461, 0.9987], ["Cl", "8c", 0, 0.2495, 0.2491], ["Cl", "16e", 0.2366, 0.1228, 0.3754], ["Cl", "16e", 0.2369, 0.1232, 0.6215]], "relaxed_in": "r²SCAN+U+rVV10 (U = 1.7 eV on Mn)", "starting_structure": "a calculated one from the Alexandria database"}, "values": {"refractive_index_at_long_wavelengths": 2.62, "electronic_permittivity": 6.88, "refractive_index_at_589_nm": 2.23, "refractive_index_at_589_nm_by_polarisation": {"along a": 2.28, "along b": 2.2, "along c": 2.2}, "birefringence_at_long_wavelengths": 0.683, "birefringence_at_589_nm": 0.086, "abbe_number": null, "onset_of_direct_absorption_at_1_per_μm_eV": 0.91, "onset_above_band_gap_eV": 0.14, "onset_of_direct_absorption_at_10_per_μm_eV": 0.94, "direct_absorption_at_589_nm_per_μm": 9.4, "efficiency_of_an_ideal_solar_cell_0.5_μm_thick_by_direct_absorption_percent": 23.5}, "ground_state": {"method": "r²SCAN+U+rVV10", "program": "dft", "energy_above_hull_meV_per_atom": 146, "magnetic_order": "ferrimagnetic"}, "notes_on_the_results": {"notes": ["Every transition is moved up by 0.50 eV, which makes the least direct gap 0.77 eV, as in HSE06. That is also its band gap.", "The transition across r²SCAN+U+rVV10's least direct gap, at Γ, is forbidden or nearly so: its Kane energy 2|p|²/m is under 0.01 eV. No transition at that point up to 3.0 eV higher has a mean Kane energy of 1 eV.", "Some polarisation reaches 1 per μm at 0.90 eV, and at 1.24 eV all of them do, a spread of 0.34 eV. By axis, it is first reached at 0.90 eV along a, 1.12 eV along b and 1.24 eV along c.", "Up to 8 eV, the mean ε₂, smoothed by 0.1 eV, has 5 peaks, of which the lowest in energy and the most prominent are 4.5 at 1.0 eV, 3.4 at 2.6 eV, 2.7 at 3.8 eV and 5.2 at 6.0 eV.", "Light of 589 nm lies above the direct gap, so the index there is the real part of a complex one, which we haven't tested and which can change fast with the wavelength. The mean index rises by 0.1057 from 656 to 486 nm, for an Abbe number of 11.7, which doesn't count, since the crystal absorbs at or near those wavelengths.", "Sunlight (AM1.5G) offers 56.1 mA/cm² above the band gap of 0.77 eV, of which a film 500 nm thick on a mirror, with no reflection at its front, absorbs 52.0. With only the radiative loss of a perfect absorber with that gap, a film's efficiency would be 23.5%. That is as uncertain as the absorption near the edge.", "The shift exceeds the gap that it corrects, so the strength of the absorption near the edge is uncertain. Where that absorption is strong, the index is uncertain too, even at long wavelengths. In a magnet one shift for all transitions is crude, and those within an ion's own shell, which colour many such crystals, are missing. With Pa, spin–orbit coupling could lower the edge by anything from almost nothing to about 1.2 eV, and no value from this spectrum is corrected for that. If p, d or f levels of Pa form a band edge, spin–orbit coupling mixes them, which can brighten a weak or forbidden transition, though not one that parity forbids, and can shrink the spread between polarisations. r²SCAN+U+rVV10 misplaces the f levels of Pa, so the transitions from or to them are unreliable.", "The remaining notes are on the crystal's structure and ground state.", "The crystal's structure is within 0.1 Å of space group I4/mmm.", "The crystal's relaxation began in space group Im-3m with 22 atoms in the primitive cell, and didn't keep that symmetry.", "The lowest calculated mixture of competing phases rests on the fitted energy of Mn, with which that metal's compounds are usually off by 0.1 eV for each of its atoms, and seldom by over 0.3. Alloys and other metal-rich compounds of Mn are left out in r²SCAN+U+rVV10, and one of them might lower the mixture.", "The ground state's moments on protactinium are the spins alone, without the orbital moments that spin–orbit coupling brings. The real moments on protactinium, and their order, may be quite different, or they may vanish.", "Against the structure on which the magnetic orders were first compared, the lowest one's relaxation strains the crystal by up to 5.3% and shifts atoms by up to 0.15 Å."]}, "run_times": {"this_property": ["HSE06 single point with band energies, 3 runs (22 atoms, 16 k-points, spin-polarised): from 6.9 min (bands at 2 k-points) to 18 min (bands at 5 k-points) on 32 vCPUs (Intel Xeon), summing to 37 min.", "PBEsol+U single point, 6 runs (22 atoms, 4 k-points, spin-polarised): 79 s to 6.5 min each on 4 vCPUs (Intel Xeon), summing to 13 min.", "PBEsol+U search for the lowest filling of the orbitals (22 atoms, 4 k-points, spin-polarised, light settings): 14 min on 4 vCPUs (Intel Xeon).", "r²SCAN+U+rVV10 single point with independent-particle optics, 2 runs (22 atoms, 4×4×4 k-mesh, spin-polarised): 6.9 min (1 k-point for the optics, 106 empty bands) and 79 min (190 empty bands, k·p interpolation between the k-points) on 16 vCPUs (Intel Xeon).", "Together these used 44 vCPU-hours."]}}